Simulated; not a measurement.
{"formula": "Ti3Fe2Ga", "space_group": "P4/mmm", "property": "orbital make-up of the electronic states", "method": {"name": "r²SCAN, with Löwdin's projections of the states", "program": "our DFT code", "known_error": "In our tests on 61 crystals, our DFT code and VASP agreed within 0.05 eV on a centre and 1 point on a share nine times in ten, but another choice of orbitals often changes a share by 10 to 60% of itself, and typically moves a centre by 0.1 eV, or by 0.3 for an early metal's d and 0.7 for a metal's p."}, "notes": ["Our DFT code projects the states on free atoms' orbitals, made orthogonal by Löwdin's method, and our own script averages over energy, so counts and shares are approximate.", "A shell's centre is the mean energy of the middle 80% of its filled states, over all its element's atoms, and its marks are the means around their 10% and 90% points. Its count includes its share of the bonds, so a formally empty shell has one too.", "Energies are from the Fermi level, and states are counted down to −12 eV, or −17 for Ti 3d, Ga 4s and Ga 4p. A shell may have gaps between its marks, so its centre is a mean and needn't be a level. Weight in a distant band can pull a mark far out, and the centre too.", "Densities of states are of both spins, and are converged to about 5%, except beside narrow peaks and in dips. Those at the Fermi level are averaged over about 0.1 eV, so beside a steep edge they take in its tail.", "The rest of the states lies in shells that aren't named, such as most elements' outer s, or in no orbital, as between the atoms. Most metals' empty p shells aren't projected on, so their neighbours' counts and shares take in part of that weight.", "The remaining notes are on the crystal's structure and ground state.", "r²SCAN puts the magnetic metals Cr, Fe and Co too low in energy beside many of their compounds, so one that has been made can seem unstable, most of all where that element is among its competing phases.", "r²SCAN can give a metal moments that are too large, or that the real one lacks, and can choose the wrong order."], "caution": "The crystal's structure or ground state is in some doubt; see the notes after the results.", "values": {"filled_shells": {"Ti 3d": {"electrons_per_atom": 2.9, "centre_eV": -2.02, "lower_mark_eV": -4.0, "upper_mark_eV": -0.6}, "Fe 3d": {"electrons_per_atom": 6.9, "centre_eV": -2.1, "lower_mark_eV": -3.4, "upper_mark_eV": -0.8}, "Ga 4s": {"electrons_per_atom": 1.2, "centre_eV": -7.1, "lower_mark_eV": -9.3, "upper_mark_eV": -3.5}, "Ga 4p": {"electrons_per_atom": 2.6, "centre_eV": -3.12, "lower_mark_eV": -6.8, "upper_mark_eV": -0.9}}, "states_at_the_fermi_level_per_eV_per_atom": 0.42, "mean_states_per_eV_per_atom_in_ranges_from_the_fermi_level": {"−1.5 to 0 eV": 0.94, "−0.3 to 0 eV": 0.52, "0 to 0.3 eV": 0.53, "0 to 1.5 eV": 0.95}, "shares_at_the_fermi_level_percent": {"Ti 3d": 56, "Fe 3d": 24, "Ga 4p": 6, "Ga 4s": 1, "the rest": 13}, "states_at_the_fermi_level_per_eV_per_atom_of_its_element": {"Ti 3d": 0.47, "Fe 3d": 0.3, "Ga 4s": 0.02, "Ga 4p": 0.15}}, "structure": {"cell": {"a": 3.062, "c": 9.076}, "sites": [["Ti", "1a", 0, 0, 0], ["Ti", "2g", 0, 0, 0.3174], ["Fe", "2h", 0.5, 0.5, 0.1686], ["Ga", "1d", 0.5, 0.5, 0.5]], "relaxed_in": "r²SCAN", "starting_structure": "a calculated one from the Alexandria database"}, "ground_state": {"method": "r²SCAN", "program": "our DFT code", "energy_above_hull_meV_per_atom": 24, "magnetic_order": "antiferromagnetic", "kind_of_order_is_decided_in_this_method": false}, "notes_on_the_results": {"notes": ["Within 1.5 eV of the Fermi level the density of states, per eV and atom and averaged over about 0.1 eV, is highest (1.49) at −1.40 eV. Within 1.5 eV of the Fermi level it is lowest (0.41) at −0.05 eV.", "The remaining notes are on the crystal's structure and ground state.", "The magnetic order is undecided, since the lowest states are too close to rank with confidence."]}, "run_times": {"this_property": ["Our DFT code, r²SCAN single point with density of states (12 atoms, 432 k-points, 1,764-point k-mesh for the density of states, spin-polarised): 62 s on 16 vCPUs (AMD EPYC)."]}}